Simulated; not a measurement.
{"formula": "Ca3Au2In", "space_group": "P4/mmm", "property": "relaxed structure and formation energy", "method": {"name": "r²SCAN", "program": "dft", "known_error": "On alloys and other crystals with few anions or none in our tests, it missed measured formation enthalpies by 0.05 eV per atom and volumes by 1.5% on average. Its competing phases and elements may have used any of our builds. Put on one zero, their energies agreed within 0.13 meV per atom in nine of ten, but about one magnetic run in fifty ended in another state."}, "notes": ["A learned potential took the relaxation's first steps, and DFT finished it. No distortion of lower symmetry was looked for, except any that an order of spins or orbitals brings, so the crystal may be unstable against one.", "The values with spin–orbit coupling rest on a further run, with no atom moved. All the others leave it out.", "The hull is built from a list of measured and predicted phases of these elements, in the same method. Most of those were relaxed by a learned potential and then loosely by DFT, which in a few left the potential's cell as it was.", "In our tests the cohesive energies of 22 transition metals missed by 0.4 eV per atom on average, and a compound carries its elements' errors in proportion.", "The states at the Fermi level are averaged over about 0.1 eV.", "A label such as Ca1 counts that element's sites, in the structure's order.", "The formation energy is relative to fcc Ca, fcc Au and tetragonal In.", "Our list of phases has no other structure of this formula, so none was compared."], "structure": {"cell": {"a": 3.602, "c": 11.582}, "sites": [["Ca", "1a", 0, 0, 0], ["Ca", "2g", 0, 0, 0.3132], ["Au", "2h", 0.5, 0.5, 0.1594], ["In", "1d", 0.5, 0.5, 0.5]], "relaxed_in": "r²SCAN", "before_relaxation": {"source": "a calculated one from the Alexandria database", "space_group": "P4/mmm", "cell": {"a": 3.597, "c": 11.919}, "sites": [["Ca", "1a", 0, 0, 0], ["Ca", "2g", 0, 0, 0.3085], ["Au", "2h", 0.5, 0.5, 0.1573], ["In", "1d", 0.5, 0.5, 0.5]]}}, "values": {"formation_energy_eV_per_atom": -0.732, "energy_above_hull_meV_per_atom": 32, "cohesive_energy_eV_per_atom": 3.31, "band_gap_eV": 0.0, "states_at_fermi_level_per_eV_per_atom": 0.53, "unenhanced_sommerfeld_coefficient_mJ_per_K2_per_mol_of_atoms": 1.26, "density_g_per_cm3": 6.95, "volume_Å3_per_atom": 25.05, "magnetic_order": "none", "formation_energy_with_spin_orbit_eV_per_atom": -0.735, "band_gap_with_spin_orbit_eV": 0.0, "states_at_fermi_level_with_spin_orbit_per_eV_per_atom": 0.56, "dimensions_of_bonding": 3, "is_polar": false, "nearest_neighbours_Å": {"Ca–Au": 3.11, "Ca–In": 3.34}, "neighbours": {"Ca1": "8 Au at 3.15 Å and 6 Ca (4 at 3.60 and 2 at 3.63 Å)", "Ca2": "4 Au at 3.11 Å, 4 In at 3.34 Å and 5 Ca (4 at 3.60 and 1 at 3.63 Å)", "Au": "8 Ca (4 at 3.11 and 4 at 3.15 Å) and 5 Au (4 at 3.60 and 1 at 3.69 Å)", "In": "8 Ca at 3.34 Å and 4 In at 3.60 Å"}, "shortest_distances_of_other_pairs_Å": {"Au–In": 3.95}, "lowest_mixture_of_other_formulas": [{"formula": "CaAu", "space_group": "P2_1/m", "share_of_atoms": 0.667, "formation_energy_eV_per_atom": -0.853, "structure_is_by_analogy": true}, {"formula": "CaIn", "space_group": "I4/mmm", "share_of_atoms": 0.333, "formation_energy_eV_per_atom": -0.586, "structure_is_from": "the Materials Project"}], "energy_above_that_mixture_meV_per_atom": 32}, "notes_on_the_results": {"notes": ["The relaxed crystal is itself among the listed phases, one from Alexandria.", "No lower state came from starting with parallel spins."]}, "run_times": {"relaxation_and_ground_state": ["The learned potential PET-MAD, first guess at the structure, which DFT may not use (6 atoms): 14 s on 4 vCPUs (AMD EPYC).", "r²SCAN single point, 5 runs (6 atoms): from 8 s (196 k-points, light settings) to 16 s (196 k-points, spin-polarised, light settings) on 4 vCPUs (AMD EPYC), summing to 57 s.", "r²SCAN relaxation (6 atoms, 256 k-points, 5 steps): 20 s on 4 vCPUs (AMD EPYC).", "r²SCAN relaxation (6 atoms, 588 k-points, 5 steps): 10 s on 16 vCPUs (AMD EPYC).", "r²SCAN single point with band energies (6 atoms, 288 k-points, bands at 149 k-points): 21 s on 4 vCPUs (AMD EPYC).", "r²SCAN single point with density of states (6 atoms, 128 k-points, 1,024-point k-mesh for the density of states): 17 s on 4 vCPUs (AMD EPYC).", "r²SCAN+SOC single point with density of states (6 atoms, 128 k-points, 1,024-point k-mesh for the density of states): 16 s on 16 vCPUs (AMD EPYC).", "Together these used 16 vCPU-minutes."]}}